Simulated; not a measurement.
{"formula": "CrTiVSe4", "space_group": "Cm", "property": "relaxed structure and formation energy", "method": {"name": "r²SCAN", "program": "dft", "known_error": "On compounds other than oxides and halides in our tests, it missed measured formation enthalpies by 0.06 eV per atom and volumes by 1.6% on average. Its competing phases and elements may have used any of our builds. Put on one zero, their energies agreed within 0.13 meV per atom in nine of ten, but about one magnetic run in fifty ended in another state."}, "notes": ["A learned potential took the relaxation's first steps, and DFT finished it. No distortion of lower symmetry was looked for, except any that an order of spins or orbitals brings, so the crystal may be unstable against one.", "The hull is built from a list of measured and predicted phases of these elements, in the same method. Most of those were relaxed by a learned potential and then loosely by DFT, which in a few left the potential's cell as it was.", "In our tests the cohesive energies of 22 transition metals missed by 0.4 eV per atom on average, and a compound carries its elements' errors in proportion.", "A label such as Se1 counts that element's sites, in the structure's order.", "Our list of phases has no other structure of this formula, so none was compared.", "Its gap is called direct or indirect in the zone of the magnetic cell, which is twice as large as the crystal's primitive cell and folds its bands.", "r²SCAN can choose the wrong magnetic order, or give one to a crystal that really has none."], "caution": "Some of these results are doubtful; see the notes after them.", "structure": {"cell": {"a": 13.449, "b": 3.649, "c": 6.382, "beta": 117.01}, "sites": [["Cr", "2a", 0, 0, 0], ["Ti", "2a", 0.4848, 0, 0.4303], ["V", "2a", 0.742, 0, 0.7253], ["Se", "2a", 0.1095, 0, 0.7518], ["Se", "2a", 0.3799, 0, 0.7032], ["Se", "2a", 0.6237, 0, 0.2631], ["Se", "2a", 0.861, 0, 0.1708]], "relaxed_in": "r²SCAN", "before_relaxation": {"source": "a calculated one, made by putting other elements into a structure from the Materials Project or the Crystallography Open Database and relaxing it with the learned potential PET-OMat", "space_group": "Cm", "cell": {"a": 13.332, "b": 3.558, "c": 6.335, "beta": 116.98}, "sites": [["Cr", "2a", 0, 0, 0], ["Ti", "2a", 0.491, 0, 0.4106], ["V", "2a", 0.7415, 0, 0.7002], ["Se", "2a", 0.1095, 0, 0.7377], ["Se", "2a", 0.3784, 0, 0.6786], ["Se", "2a", 0.6311, 0, 0.2486], ["Se", "2a", 0.8568, 0, 0.1473]]}}, "values": {"formation_energy_eV_per_atom": -1.079, "energy_above_hull_meV_per_atom": 26, "cohesive_energy_eV_per_atom": 4.36, "band_gap_eV": 0.27, "gap_is_direct": false, "least_direct_gap_eV": 0.33, "density_g_per_cm3": 5.55, "volume_Å3_per_atom": 19.93, "magnetic_order": "antiferromagnetic", "kind_of_order_is_decided_in_this_method": true, "net_moment_μB_per_formula_unit": 0.0, "dimensions_of_bonding": 3, "is_polar": true, "nearest_neighbours_Å": {"Ti–Se": 2.52, "Cr–Se": 2.53, "V–Se": 2.55}, "neighbours": {"Cr": "6 Se at 2.53 to 2.61 Å and 1 V at 3.10 Å [CrSe₆ octahedron, angles 84 to 96°]", "Ti": "6 Se (2 at 2.52, 1 at 2.54 and 3 at 2.69 Å) and 1 V at 3.10 Å [TiSe₆ octahedron, angles 80 to 97°]", "V": "6 Se at 2.55 to 2.65 Å, 1 Cr at 3.10 Å and 1 Ti at 3.10 Å [VSe₆ octahedron]", "Se1": "1 Cr at 2.61 Å, 2 V at 2.61 Å and 2 Ti at 2.69 Å", "Se2": "2 Cr at 2.60 Å, 2 V at 2.65 Å and 1 Ti at 2.69 Å", "Se3": "2 Cr at 2.53 Å, 1 Ti at 2.54 Å and 1 V at 2.64 Å", "Se4": "2 Ti at 2.52 Å, 1 V at 2.55 Å and 1 Cr at 2.56 Å"}, "shortest_distances_of_other_pairs_Å": {"Cr–Ti": 3.38, "Cr–Cr": 3.65, "Ti–Ti": 3.65, "V–V": 3.65}, "lowest_mixture_of_other_formulas": [{"formula": "Cr2VSe4", "space_group": "C2/m", "share_of_atoms": 0.5, "formation_energy_eV_per_atom": -0.922, "structure_is_by_analogy": true}, {"formula": "Ti2VSe4", "space_group": "C2/m", "share_of_atoms": 0.5, "formation_energy_eV_per_atom": -1.289, "structure_is_from": "the Materials Project"}], "energy_above_that_mixture_meV_per_atom": 26}, "notes_on_the_results": {"notes": ["Through its 6 Se, Cr shares a face with 1 V, edges with 2 Cr and 4 Ti, and corners with 6 V. Through its 6 Se, Ti shares a face with 1 V, edges with 4 Cr and 2 Ti, and corners with 6 V. Through its 6 Se, V shares faces with 1 Cr and 1 Ti, edges with 2 V, and corners with 6 Cr and 6 Ti.", "The formation energy is relative to antiferromagnetic bcc Cr, ω-Ti (lower in r²SCAN than its usual form), bcc V and trigonal Se.", "Against the structure on which the magnetic orders were first compared, the lowest one's relaxation shifts atoms by up to 0.10 Å.", "Calculated moments can open a gap as narrow as this crystal's in one that is really a metal, as r²SCAN's do in TaSe₂, though a real gap may also be wider."]}, "run_times": {"relaxation_and_ground_state": ["The learned potential PET-OMat, first guess at the structure, which DFT may not use (7 atoms): 8 s on 4 vCPUs (Intel Xeon).", "r²SCAN single point (7 atoms, 64 k-points, spin-polarised): 43 s on 4 vCPUs (AMD EPYC).", "r²SCAN relaxation (7 atoms, 288 k-points, spin-polarised, 8 steps): 3.0 min on 16 vCPUs (AMD EPYC).", "r²SCAN single point (7 atoms, 324 k-points, light settings): 26 s on 4 vCPUs (AMD EPYC).", "r²SCAN single point, 23 runs (spin-polarised): from 14 s (7 atoms, 400 k-points, light settings) to 61 s (14 atoms, 180 k-points) on 16 vCPUs (AMD EPYC), summing to 11 min.", "r²SCAN relaxation, 5 runs (spin-polarised): from 29 s (7 atoms, 288 k-points, 6 steps) to 93 s (14 atoms, 72 k-points, 11 steps) on 16 vCPUs (AMD EPYC), summing to 3.8 min.", "r²SCAN single point with band energies, 3 runs (14 atoms, 160 k-points, spin-polarised): from 33 s (bands at 30 k-points) to 53 s (bands at 127 k-points) on 16 vCPUs (AMD EPYC), summing to 2.0 min.", "Together these used 5.3 vCPU-hours."]}}